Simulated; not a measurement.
{"formula": "AuTaS2", "space_group": "P-6m2", "property": "relaxed structure and formation energy", "method": {"name": "r²SCAN", "program": "our DFT code", "known_error": "On compounds other than oxides and halides in our tests, it missed measured formation enthalpies by 0.06 eV per atom and volumes by 1.6% on average. Its competing phases and elements may have used one too. Put on one zero, their energies agreed within 0.13 meV per atom in nine of ten, but about one magnetic run in fifty ended in another state."}, "notes": ["A learned potential took the relaxation's first steps, and DFT finished it. No distortion of lower symmetry was looked for, except any that an order of spins or orbitals brings, so the crystal may be unstable against one.", "The values with spin–orbit coupling rest on a further run, with no atom moved. All the others leave it out. In our tests on six compounds, our DFT code and VASP differed by 0.01 eV per atom on average in the coupling's effect on the formation energy.", "The hull is built from a list of measured and predicted phases of these elements, in the same method. Most of those were relaxed by a learned potential and then loosely by DFT, which in a few left the potential's cell as it was.", "In our tests the cohesive energies of 22 transition metals missed by 0.4 eV per atom on average, and a compound carries its elements' errors in proportion.", "The states at the Fermi level are averaged over about 0.1 eV.", "The formation energy is relative to fcc Au, bcc Ta and orthorhombic S₈."], "structure": {"cell": {"a": 3.328, "c": 7.744}, "sites": [["Au", "1a", 0, 0, 0], ["Ta", "1d", "1/3", "2/3", 0.5], ["S", "2g", 0, 0, 0.301]], "relaxed_in": "r²SCAN", "before_relaxation": {"source": "a calculated one, made by putting other elements into a structure from the Materials Project or the Crystallography Open Database and relaxing it with the learned potential PET-OMat", "space_group": "P-6m2", "cell": {"a": 3.348, "c": 7.811}, "sites": [["Au", "1a", 0, 0, 0], ["Ta", "1d", "1/3", "2/3", 0.5], ["S", "2g", 0, 0, 0.3023]]}}, "values": {"formation_energy_eV_per_atom": -0.898, "energy_above_hull_meV_per_atom": 2, "cohesive_energy_eV_per_atom": 5.22, "band_gap_eV": 0.0, "states_at_fermi_level_per_eV_per_atom": 0.09, "unenhanced_sommerfeld_coefficient_mJ_per_K2_per_mol_of_atoms": 0.22, "density_g_per_cm3": 9.88, "volume_Å3_per_atom": 18.56, "magnetic_order": "none", "formation_energy_with_spin_orbit_eV_per_atom": -0.884, "band_gap_with_spin_orbit_eV": 0.0, "states_at_fermi_level_with_spin_orbit_per_eV_per_atom": 0.1, "dimensions_of_bonding": 3, "is_polar": false, "nearest_neighbours_Å": {"Au–S": 2.33, "Ta–S": 2.46}, "neighbours": {"Au": "2 S at 2.33 Å (180° apart)", "Ta": "6 S at 2.46 Å and 6 Ta at 3.33 Å [TaS₆ trigonal prism]", "S": "1 Au at 2.33 Å and 3 Ta at 2.46 Å"}, "shortest_distances_of_other_pairs_Å": {"Au–Au": 3.33}, "lowest_mixture_of_other_formulas": [{"formula": "TaS2", "space_group": "P6_3/mmc", "share_of_atoms": 0.75, "formation_energy_eV_per_atom": -1.2, "structure_is_from": "the Materials Project"}, {"formula": "Au", "share_of_atoms": 0.25}], "energy_above_that_mixture_meV_per_atom": 2}, "notes_on_the_results": {"notes": ["Through its 6 S, Ta shares edges with 6 Ta. That count leaves out Au.", "Another structure of this formula, one built by analogy in space group P6_3/mmc, lies 4 meV per atom below the crystal, which counts as a tie, and has nearly the same volume.", "No lower state came from starting with parallel spins.", "It has no gap, as the valence and conduction bands overlap, by at least 0.33 eV.", "With spin–orbit coupling it has no gap, as the valence and conduction bands overlap by at least 0.52 eV. Without it there is none, as they overlap by at least 0.33 eV. The two overlaps come from different k-points, so a change in them needn't all be the coupling's."]}, "run_times": {"relaxation_and_ground_state": ["Our DFT code, r²SCAN single point, 4 runs (4 atoms): from 6 s (605 k-points, light settings) to 9 s (605 k-points, spin-polarised, light settings) on 4 vCPUs (AMD EPYC), summing to 30 s.", "Our DFT code, r²SCAN relaxation, 2 runs (4 atoms): 10 s (324 k-points, 4 steps) and 10 s (605 k-points, 3 steps) on 4 vCPUs (AMD EPYC).", "Our DFT code, r²SCAN relaxation (4 atoms, 3,600 k-points, 4 steps): 11 s on 16 vCPUs (AMD EPYC).", "Our DFT code, r²SCAN single point with band energies, 4 runs (4 atoms, 720 k-points): from 7 s (bands at 12 k-points) to 23 s (bands at 698 k-points) on 4 vCPUs (AMD EPYC), summing to 53 s.", "Our DFT code, r²SCAN single point with density of states (4 atoms, 2,312 k-points): 17 s on 4 vCPUs (AMD EPYC).", "Our DFT code, r²SCAN+SOC single point with density of states (4 atoms, 2,312 k-points): 22 s on 16 vCPUs (AMD EPYC).", "Our DFT code, r²SCAN+SOC single point with band energies (4 atoms, 2,312 k-points, bands at 11 k-points): 14 s on 16 vCPUs (AMD EPYC).", "Together these used 21 vCPU-minutes."]}}